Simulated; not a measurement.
{"formula": "RbNaPuS3", "space_group": "P2_1/m", "property": "electric field gradients and quadrupole couplings", "method": {"name": "r²SCAN+rVV10", "program": "dft", "known_error": "In our tests on 74 crystals, none a known magnet or with a U, 83 quadrupole couplings lay typically 10% from the measured ones, but small ones can be far off, and in four salts with nearly degenerate d orbitals Fe's Mössbauer splittings were mostly 1.6 to 3 times too large."}, "notes": ["The gradients are for atoms at rest. Vzz is the tensor's principal value of largest size. A coupling is the size of eQVzz/h, for the isotope's tabulated quadrupole moment Q (Stone, IAEA, INDC(NDS)-0833, 2021). A site's number counts its element's sites in the structure's order.", "Spin–orbit coupling is left out, which can move the gradients at and beside Pu. In our tests it moved some heavy elements' by next to nothing, and Bi's in Bi₂Se₃ by over half.", "The gradients are those of the magnetic state, whose order, uneven filling of the orbitals or slight distortion can give a site a gradient or an asymmetry that the structure's symmetry forbids. Where it makes a site's atoms differ, the largest is given. An NQR line leaves out the hyperfine field of that order, which would split it.", "The remaining notes are on the crystal's structure and ground state.", "A partly filled 5f shell has several states in r²SCAN, and a calculation can end in one that is up to 0.1 eV per atom above the lowest, with another gap and another ranking of the magnetic orders.", "r²SCAN puts the filled 5f levels of plutonium too high and the empty ones too low, so the real gap may be much wider than r²SCAN's.", "r²SCAN+rVV10 can choose the wrong magnetic order, or give one to a crystal that really has none."], "caution": "The crystal's structure or ground state is in some doubt; see the notes after the results.", "values": {"sites": {"Rb": {"Vzz_1e21_V_per_m2": -6.75, "asymmetry": 0.2, "isotope": "87Rb", "quadrupole_coupling_size_MHz": 21.8, "highest_NQR_line_MHz": 11.0}, "Na": {"Vzz_1e21_V_per_m2": 0.82, "asymmetry": 0.31, "Vzz_axis": "towards a neighbouring S", "isotope": "23Na", "quadrupole_coupling_size_MHz": 2.05, "highest_NQR_line_MHz": 1.04}, "Pu": {"Vzz_1e21_V_per_m2": null}, "S1": {"Vzz_1e21_V_per_m2": -0.96, "asymmetry": 0.74, "isotope": "33S", "quadrupole_coupling_size_MHz": 1.61, "highest_NQR_line_MHz": 0.874}, "S2": {"Vzz_1e21_V_per_m2": -2.24, "asymmetry": 0.26, "isotope": "33S", "quadrupole_coupling_size_MHz": 3.76, "highest_NQR_line_MHz": 1.9}, "S3": {"Vzz_1e21_V_per_m2": 0.98, "asymmetry": 0.37, "isotope": "33S", "quadrupole_coupling_size_MHz": 1.65, "highest_NQR_line_MHz": 0.845}}}, "structure": {"cell": {"a": 8.057, "b": 4.099, "c": 9.822, "beta": 89.83}, "sites": [["Rb", "2e", 0.0643, 0.25, 0.3272], ["Na", "2e", 0.7078, 0.25, 0.0073], ["Pu", "2e", 0.4316, 0.25, 0.6775], ["S", "2e", 0.1731, 0.25, 0.8273], ["S", "2e", 0.4263, 0.25, 0.1841], ["S", "2e", 0.6877, 0.25, 0.4854]], "relaxed_in": "r²SCAN+rVV10", "starting_structure": "a calculated one from the Alexandria database"}, "ground_state": {"method": "r²SCAN+rVV10", "program": "dft", "energy_above_hull_meV_per_atom": 51, "magnetic_order": "ferromagnetic", "kind_of_order_is_decided_in_this_method": false}, "notes_on_the_results": {"notes": ["In 10²¹ V/m², Vzz comes out as +17.7 (asymmetry 0.49) at Pu. That isn't given as a value, since the f shell may be partly filled, and this calculation can't be relied on for which of its orbitals are filled.", "The remaining notes are on the crystal's structure and ground state.", "The ground state's moments on plutonium are the spins alone, without the orbital moments that spin–orbit coupling brings. The real moments on plutonium, and their order, may be quite different, or they may vanish.", "The magnetic order is undecided, since the lowest states are too close to rank with confidence."]}, "run_times": {"this_property": ["r²SCAN+rVV10 single point with electric field gradients (12 atoms, 192 k-points, spin-polarised): 67 s on 16 vCPUs (Intel Xeon)."]}}